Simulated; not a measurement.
{"formula": "LiBeSb", "space_group": "P6_3mc", "property": "large polarons", "method": {"name": "r²SCAN, by Fröhlich's model and Feynman's solution of it, from the band masses, the Born charges and the vibrations at Γ", "program": "dft", "known_error": "In our tests on six simple semiconductors and halides, the electrons' coupling lay within 20% of the value that follows from measurements in five (listed by Devreese, arXiv:cond-mat/0004497) and was half of it in CuCl (whose measured phonon we took from memory), and holes, edges of d or f bands and compounds of Pb, Bi or Po weren't tested."}, "notes": ["Spin–orbit coupling is left out. Where an edge is made of the levels of Sb, other than s levels, it can change that carrier's mass severalfold, and the other values change with the mass.", "Masses are in electron masses, at the polar phonons' energy from each band edge, and α is the Fröhlich coupling. The model leaves out short-range forces, which can trap a carrier whatever its α.", "The remaining notes are on the crystal's structure and ground state.", "A real form can lie above another if it is made at high pressure or temperature. DFT can also misrank two forms, as r²SCAN puts rutile above anatase, and hcp Co above bcc.", "With spin–orbit coupling a gap in r²SCAN is usually too narrow, so it needn't be nearer the real one than the gap without."], "caution": "Some of these results are doubtful; see the notes after them.", "structure": {"cell": {"a": 4.162, "c": 6.768}, "sites": [["Li", "2a", 0, 0, 0], ["Be", "2b", "1/3", "2/3", 0.1484], ["Sb", "2b", "1/3", "2/3", 0.7649]], "relaxed_in": "r²SCAN", "starting_structure": "a measured one from the Crystallography Open Database"}, "values": {"electron_frohlich_coupling": 0.354, "electron_polaron_binding_meV": 14, "electron_polaron_mass_m_e": 0.38, "hole_frohlich_coupling": 0.257, "hole_polaron_binding_meV": 10, "hole_polaron_mass_m_e": 0.23, "mean_longitudinal_polar_phonon_meV": 39}, "ground_state": {"method": "r²SCAN", "program": "dft", "energy_above_hull_meV_per_atom": 15, "magnetic_order": "none"}, "notes_on_the_results": {"notes": ["ε∞ is 11.73 and ε₀ is 16.9, and 1/ε∞ − 1/ε₀, as a mean over directions, is 0.0261. The longitudinal polar modes that screen most lie between 31 and 48 meV.", "Electrons, at M: the conductivity mass is 0.35, and α uses ⟨√m⟩² = 0.52. Summed over the polar modes, α is 0.35, and with a mean phonon of 39 meV the length √(ħ/2mω) is 13.7 Å. The polaron is bound by 13.8 meV, and its mass is 0.38. With the band's anisotropy, the coupling is taken to add to the polaron's mass as α = 0.52 would in a round band. By direction and band, the masses run from about 0.14 to 1.5 or more, so one mass stands for them only roughly.", "Holes, at Γ: the conductivity mass is 0.22, and α uses ⟨√m⟩² = 0.28. Summed over the polar modes, α is 0.26, and with a mean phonon of 40 meV the length √(ħ/2mω) is 18.5 Å. The polaron is bound by 10.2 meV, and its mass is 0.23. With the band's anisotropy, the coupling is taken to add to the polaron's mass as α = 0.36 would in a round band. By direction and band, the masses run from about 0.082 to 0.60 or more, so one mass stands for them only roughly.", "With so narrow a calculated gap, ε∞ and a light band's mass can be far off, and the polarons' values with them.", "The remaining notes are on the crystal's structure and ground state.", "The crystal lies 15 meV per atom above another structure of this formula, one from the Materials Project in space group F-43m.", "Without spin–orbit coupling, a narrow gap in r²SCAN of a compound of Sb, Te, Hg or Tl can be too wide as well as too narrow."]}, "run_times": {"this_property": ["r²SCAN DFPT Γ-point phonons, permittivity and Born charges with their ground state (6 atoms, 320 k-points, 847-point k-mesh for the density and further k-points of its own for the field's response): 16 s on 16 vCPUs (AMD EPYC).", "r²SCAN single point with band energies, 2 runs (6 atoms, 144 k-points): 6 s (bands at 42 k-points) and 10 s (bands at 49 k-points) on 4 vCPUs (AMD EPYC).", "Together these used 5.3 vCPU-minutes."]}}